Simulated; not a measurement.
{"formula": "Hf2Pd9Cu", "space_group": "P4/mmm", "property": "Bader charges", "method": {"name": "r²SCAN, with Bader's analysis of the density", "program": "our DFT code", "known_error": "In our tests on over 100 crystals, our DFT code's and VASP's mean charges of an element differed by 0.01 e in the median, and by about 0.3 e at most, in perchlorates, where our DFT code's match a calculation with all the electrons."}, "notes": ["Sites are numbered by element in the order of the structure's list, and are given only where an element's atoms differ by 0.05 e or more.", "A Bader charge is not an oxidation state: in a salt it's usually smaller, and in an alloy it also counts how the atoms share the space.", "Our own script averages the atoms' charges, and gives any maximum of the density on a bond between two like atoms of a non-metal or metalloid to those atoms.", "Electrons between the atoms, as in an electride, count as an atom's unless the density has a maximum there.", "The values leave out spin–orbit coupling."], "structure": {"cell": {"a": 3.956, "c": 11.74}, "sites": [["Hf", "2g", 0, 0, 0.3252], ["Pd", "1c", 0.5, 0.5, 0], ["Pd", "2e", 0, 0.5, 0.5], ["Pd", "2h", 0.5, 0.5, 0.3325], ["Pd", "4i", 0, 0.5, 0.1632], ["Cu", "1a", 0, 0, 0]], "relaxed_in": "r²SCAN", "starting_structure": "a calculated one from the Alexandria database"}, "values": {"mean_charges_e": {"Hf": 1.85, "Pd": -0.44, "Cu": 0.26}, "charges_of_unlike_sites_e": {"Pd1": -0.17, "Pd2": -0.56, "Pd3": -0.56, "Pd4": -0.39}, "mean_basin_volumes_Å3": {"Hf": 12.2, "Pd": 16.4, "Cu": 12.0}}, "ground_state": {"method": "r²SCAN", "program": "our DFT code", "energy_above_hull_meV_per_atom": 16, "magnetic_order": "none"}, "run_times": {"this_property": ["Our DFT code, r²SCAN single point with Bader charges (12 atoms, 486 k-points): 52 s on 4 vCPUs (AMD EPYC)."]}}